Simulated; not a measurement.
{"formula": "CsNa8B21O36", "space_group": "I-4", "property": "point defect", "of": {"defect": "F on O's site", "site": ["O", "8g", 0.1034, 0.7909, 0.9629]}, "method": {"name": "r²SCAN supercell at one k-point, searched from several starting structures in PBEsol, corrected for its size, and set against HSE06's band edges", "program": "VASP 6.6.1, with our DFT code for the band edges and the permittivity, and pydefect 0.10.1 for the correction"}, "notes": ["The remaining notes are on the crystal's structure and ground state.", "The gap in r²SCAN is typically 20 to 30% too narrow, by our tests."], "structure": {"cell": {"a": 15.045, "c": 6.599}, "sites": [["Cs", "2a", 0, 0, 0], ["Na", "8g", 0.1025, 0.3925, 0.9528], ["Na", "8g", 0.1734, 0.2119, 0.262], ["B", "2c", 0, 0.5, 0.25], ["B", "8g", 0.0177, 0.7851, 0.4811], ["B", "8g", 0.0463, 0.7374, 0.8413], ["B", "8g", 0.0878, 0.6135, 0.0722], ["B", "8g", 0.1044, 0.2131, 0.7226], ["B", "8g", 0.1182, 0.7688, 0.1728], ["O", "8g", 0.0258, 0.4225, 0.3735], ["O", "8g", 0.0414, 0.8021, 0.2892], ["O", "8g", 0.0501, 0.2436, 0.8709], ["O", "8g", 0.0559, 0.6407, 0.8878], ["O", "8g", 0.0708, 0.1952, 0.5305], ["O", "8g", 0.0722, 0.7503, 0.626], ["O", "8g", 0.1034, 0.7909, 0.9629], ["O", "8g", 0.1286, 0.6708, 0.2031], ["O", "8g", 0.193, 0.2024, 0.7541]], "relaxed_in": "r²SCAN", "starting_structure": "a calculated one from the Open Quantum Materials Database"}, "values": {"host_band_gap_eV": 6.55, "stable_charges": [1, -1], "transition_levels": [{"charges": "+1/-1", "above_valence_band_eV": 4.93, "below_conduction_band_eV": 1.62}], "formation_energy_with_fermi_level_at_valence_band_top_eV": {"+1": -2.89, "0": 2.95, "-1": 6.98}, "formation_energy_with_fermi_level_in_mid_gap_eV": 0.39, "growth_for_these_energies": {"favours_the_defect": "most", "chemical_potentials_from_elements_at_0_K_eV": {"F": -4.88, "O": -4.32}, "in_equilibrium_with": ["solid Na₃B₇O₁₂ from the Materials Project", "solid Cs₂Na₂B₁₀O₁₇ from the Materials Project", "solid B₆O from the Materials Project", "solid NaF from the Materials Project"]}}, "ground_state": {"method": "r²SCAN", "program": "our DFT code", "energy_above_hull_meV_per_atom": 0, "magnetic_order": "none"}, "notes_on_the_results": {"notes": ["Charges from +1 to −1 were calculated, in a supercell of 132 atoms whose images lie 11.1 Å apart. There, at one mean-value k-point, away from Γ, VASP relaxed 14 defect structures with PBEsol, and then, with r²SCAN, the best at each charge that the defect held. A relaxation stops, often at its first step in the second functional, once it is predicted to gain under 4 meV more in the first or 8 meV in the second, and that gain is counted. One that runs out of steps may have up to 50 meV left. The size correction (after Kumagai and Oba) uses a static permittivity of 7.7 to 8.4 by axis. Of three sites it is on the one that is lowest at a charge of +1, by 0.32 and 1.61 eV in PBEsol. Its other charges were started only there, and on another site its levels may differ. Of the nine sites that O has, only three were calculated.", "Aligned by the mean electrostatic potential, HSE06's valence-band top lies 0.90 eV below r²SCAN's, and its conduction-band bottom 0.18 eV above r²SCAN's, whose gap is 5.48 eV with the supercell's settings. Unless it is said below, a deep level stays put while those edges move, so its depth changes by that edge's shift.", "The level (+1/−1) takes more than one electron at once (negative U), and there the charge 0 lies 0.91 eV higher.", "At a charge of +1, it has 2 B at 1.56 to 1.76 Å and 1 Na at 2.32 Å, where O had 2 B at 1.43 Å and 1 Na at 2.27 Å. At a charge of −1, it has 1 B at 1.51 Å, where O had 2 B at 1.43 Å (of which 2 B are now 3.32 to 4.49 Å away), and lies 3.4 Å off the site, and one Cs atom has moved 0.7 Å towards the defect's site.", "F₂ and O₂ are taken as no richer than at 1000 K and 1 bar, and all else is at 0 K. With the Fermi level less than 2.89 eV above the valence-band top its energy is below zero, so it would form until it had pushed the Fermi level back.", "At a charge of −1 it has moved so far that it is really an interstitial beside a vacancy. Only the nearest neighbours are listed, so longer bonds may be left out. HSE06 often makes so wide a gap too narrow, by a few tenths of an eV or, in the widest, by over 2 eV, so levels may lie further from one edge or both than is given, and one just inside the true gap may be missed. The edges' error also passes into the formation energies of charged states, and of those with a shallow or localised carrier."], "on_the_method": {"known_error": "Twenty donors' levels were 0.15 eV from measured ones on average, but the seven deeper than 0.1 eV were 0.4 off and the worst 1.4; formation energies were 0.5 eV off for Schottky and Frenkel pairs, nearly all in halides, and a like calculation of neutral oxygen vacancies was 0.8 eV off."}}, "run_times": {"this_property": ["Our DFT code, r²SCAN single point (66 atoms, 24 k-points): 8 s on 16 vCPUs (AMD EPYC).", "Our DFT code, HSE06 single point (66 atoms, 3×3×3 k-mesh): 4.5 min on 32 vCPUs (Intel Xeon).", "Our DFT code, r²SCAN single point with band energies (66 atoms, 24 k-points, bands at 4 k-points): 14 s on 16 vCPUs (AMD EPYC).", "Our DFT code, r²SCAN DFPT Γ-point phonons, permittivity and Born charges with their ground state (66 atoms, 24 k-points): 1.9 h on 16 vCPUs (AMD EPYC).", "pydefect, finite-size charge corrections, 13 runs: 2 to 4 s each on 4 vCPUs, summing to 39 s.", "Its runs, timed or not, include those on the perfect crystal, and any on an element, but not those behind its hull of competing phases."]}}